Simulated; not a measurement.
{"formula": "Rh2IrZn", "space_group": "P4/mmm", "property": "plasma frequency and Fermi velocity", "method": {"name": "r²SCAN", "program": "The DFT code and BoltzTraP2 26.3.1", "known_error": "In our tests on 28 metals, its plasma frequencies missed the measured ones by 13% in the median and were mostly too high, most of all in the magnets Fe and FeSn, at 1.7 and 2.6 times the measured."}, "notes": ["BoltzTraP2 interpolated the bands from 2115 irreducible k-points. The sums over the Fermi surface are at 300 K, without spin–orbit coupling. The plasma frequency is Drude's, unscreened. All electrons are taken to have one mean free path λ, which isn't calculated. Correlations that make electrons heavier are left out."], "structure": {"cell": {"a": 2.728, "c": 7.38}, "sites": [["Rh", "2g", 0, 0, 0.2509], ["Ir", "1c", 0.5, 0.5, 0], ["Zn", "1d", 0.5, 0.5, 0.5]], "relaxed_in": "r²SCAN", "starting_structure": "a calculated one from the Alexandria database"}, "values": {"plasma_frequency_eV": 6.2, "rms_fermi_velocity_1e5_m_per_s": 4.86, "resistivity_times_mean_free_path_1e-16_ohm_m2": 7.14, "lowest_plasma_frequency_eV": 5.22, "highest_plasma_frequency_eV": 6.64, "resistivity_times_mean_free_path_along_best_axis_1e-16_ohm_m2": 6.34, "resistivity_times_mean_free_path_along_worst_axis_1e-16_ohm_m2": 9.56}, "ground_state": {"method": "r²SCAN", "program": "dft", "energy_above_hull_meV_per_atom": 46, "magnetic_order": "none"}, "notes_on_the_results": {"notes": ["The plasma frequency is 6.64 eV in the ab plane and 5.22 along c, with a root mean square of 6.20. On their own k-mesh, these sums have 0.86 states per eV and atom at the Fermi level.", "The resistivity times λ is 6.34 × 10⁻¹⁶ Ω m² in the ab plane and 9.56 along c, with a harmonic mean of 7.14."]}, "run_times": {"this_property": ["r²SCAN single point with band energies, 6 runs (4 atoms, 784 k-points): from 6 s (bands at 140 k-points) to 18 s (bands at 320 k-points) on 4 vCPUs, summing to 78 s.", "r²SCAN single point with band energies, 2 runs (4 atoms, 784 k-points): 7 s (bands at 1,058 k-points) and 7 s (bands at 1,057 k-points) on 16 vCPUs (AMD EPYC).", "BoltzTraP2, band interpolation and Boltzmann transport, 4 runs (4 atoms): from 12 s (9 bands, 140 irreducible k-points) to 50 s (10 bands, 2,115 irreducible k-points) on 4 vCPUs (AMD EPYC), summing to 1.7 min.", "Together these used 16 vCPU-minutes."]}}